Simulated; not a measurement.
{"formula": "MnPtSn", "space_group": "F-43m", "property": "relaxed structure and ground state", "method": {"name": "r²SCAN+D4", "program": "dft", "in_general": "The crystal is relaxed with density functional theory in a plane-wave PAW code, using r²SCAN+D4, with spin. That is r²SCAN, a meta-GGA functional, with the D4 correction for dispersion forces. DFT starts from a learned potential's guess (PET-MAD or PET-OMat) where that lies near the starting structure, and from the starting structure too where the guess goes far. A few collinear magnetic orders are tried wherever a moment survives, and the relaxation keeps the starting symmetry unless such an order lowers it. All this is at 0 K, for perfectly ordered crystals, without zero-point energy, spin–orbit coupling or a Hubbard U. D4 adds an attraction between pairs of atoms, whose strength goes by their elements, their numbers of neighbours and their estimated charges, and a term for triples. For many elements the pairs' strength can change abruptly with the number of neighbours, which put steps of up to 40 meV per atom in the energies of their measured crystals as we scaled the cells. Such steps turned up with Be, Na, Mg, K, Ca, Cr, Mn, Fe, Co, Ni, Rb, Sr, Tc, Ru, Pd, In, Sn, Cs, Ba, Eu, Re, Os, Tl and Pb, though seldom with some of them. Smaller ones, of up to about 7 meV per atom, also turned up with some of the other elements, most often Mo and W.", "caveats": ["Grey tin, the reference for Sn, really lies about 0.02 eV per atom below white tin, the metal (Mehl et al., arXiv:2010.07168), and r²SCAN makes that 0.13. So a metal's formation energy can be about 0.1 eV too high for each Sn atom, as our fit to measured intermetallics also finds, with a wide scatter. That changes its energy above competing phases only as far as elemental Sn is one of those competing phases.", "In our tests, without D4, r²SCAN made most magnetic metals' net moments too large, a few by over half. A weak moment can be several times too large, and even a large one may not be real."]}, "notes": ["Grey tin, the reference for Sn, really lies about 0.02 eV per atom below white tin, the metal (Mehl et al., arXiv:2010.07168), and r²SCAN makes that 0.13. So a metal's formation energy can be about 0.1 eV too high for each Sn atom, as our fit to measured intermetallics also finds, with a wide scatter. That changes its energy above competing phases only as far as elemental Sn is one of those competing phases.", "In our tests, without D4, r²SCAN made most magnetic metals' net moments too large, a few by over half. A weak moment can be several times too large, and even a large one may not be real.", "The dispersion term of r²SCAN+D4 can change abruptly with an atom's number of neighbours. As we scaled measured crystals' cells, this put steps of up to 36 meV per atom in the energies of some with Mn, and of up to 7 meV per atom in the energies of some with Sn. We didn't check this crystal or its elements' references for such a step. One could make its cell and energy wrong."], "values": {"volume_Å3_per_atom": 19.74, "density_g_per_cm3": 10.34, "formation_energy_eV_per_atom": -0.547, "band_gap_eV": 0.0, "magnetic_order": "ferromagnetic", "net_spin_moment_μB_per_formula_unit": 3.93, "largest_atomic_spin_moment_μB": 4.06}, "structure": {"cell": {"a": 6.188}, "sites": [["Mn", "4a", 0, 0, 0], ["Pt", "4c", 0.25, 0.25, 0.25], ["Sn", "4b", 0.5, 0.5, 0.5]], "relaxed_in": "r²SCAN+D4", "starting_structure": "a measured one from the Crystallography Open Database", "before_relaxation": {"space_group": "F-43m", "cell": {"a": 6.263}, "sites": [["Mn", "4a", 0, 0, 0], ["Pt", "4c", 0.25, 0.25, 0.25], ["Sn", "4b", 0.5, 0.5, 0.5]]}}, "measured": ["Measured at an unlisted temperature: a = 6.263 Å (Masumoto and Watanabe, Transactions of the Japan Institute of Metals, 1973; COD 1522488). The relaxed volume is 3.5% smaller."], "notes_on_the_results": {"notes": ["Relaxed MnPtSn: space group F-43m, 3 atoms in the primitive cell, 19.74 Å³ per atom, 10.34 g/cm³", "Neighbours: Mn has 4 Pt at 2.68 Å and 6 Sn at 3.09 Å. Pt has 4 Sn at 2.68 Å and 4 Mn at 2.68 Å. Sn has 4 Pt at 2.68 Å and 6 Mn at 3.09 Å.", "Formation energy: −0.547 eV per atom, from antiferromagnetic δ-Mn (space group Im-3m, not its usual form), fcc Pt (space group Fm-3m) and grey Sn (space group Fd-3m).", "Magnetism: ferromagnetic, with a net moment of 3.93 μB per formula unit (μ₀M = 0.774 T). The moments within atomic spheres, whose radii are about 0.4 of each atom's shortest bond and so grow with it, are Mn 4.06, Pt 0.04, Sn −0.09 μB.", "This is the lowest state found from five collinear starts. On the structure relaxed from parallel spins, rougher runs with fewer k-points give the states these energies in meV per Mn, by the share of Mn–Mn pairs that are opposed: parallel, 0; 1/4 at 4.37 Å and half at 6.19 Å, +4.0; half at 4.37 Å and all at 6.19 Å, +40; 2/3 at 4.37 Å and none at 6.19 Å, +50. With each relaxed and with the full k-points, the best other state lies 9.6 meV per Mn higher. The best other state turns over less often than the simplest orders do, as with two layers up and two down, or unevenly, as with one spin in four. The lowest of those simplest orders lies at +34 meV per Mn with the full k-points. The list leaves out further states, from +58 up.", "Band gap (r²SCAN+D4): none, so it is a metal. The density of states at the Fermi level, averaged over about 0.1 eV, is 0.56 per eV per atom. Its spin polarisation is 26%, in favour of the minority spin."]}, "run_times": {"this_calculation": ["r²SCAN+D4 single point, 7 runs (spin-polarised): from 6 s (3 atoms, 6×6×6 k-mesh) to 28 s (6 atoms, 256 k-points, light settings) on 4 vCPUs (Intel Xeon), summing to 2.1 min.", "r²SCAN+D4 single point (12 atoms, 1,024 k-points, spin-polarised): 32 s on 16 vCPUs (Intel Xeon).", "r²SCAN+D4 relaxation (3 atoms, 9×9×9 k-mesh, spin-polarised, 4 steps): 12 s on 4 vCPUs (Intel Xeon).", "r²SCAN+D4 relaxation, 4 runs (spin-polarised): from 5 s (3 atoms, 15×15×15 k-mesh, 4 steps) to 24 s (12 atoms, 196 k-points, 4 steps) on 16 vCPUs (AMD EPYC), summing to 49 s.", "r²SCAN+D4 single point with band energies (3 atoms, 16×16×16 k-mesh, bands at 132 k-points, spin-polarised): 26 s on 4 vCPUs (Intel Xeon).", "Together these used 33 vCPU-minutes."]}}